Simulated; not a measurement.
{"title": "The binding of Cu–Cu pairs in Mo", "host": {"structure": "body-centred cubic", "space_group": "Im-3m (229)", "sites_in_the_supercell": 108, "its_shortest_side_Å": 13.4}, "method": "Plane-wave PAW DFT in VASP 6.6.1, at 0 K and with no zero-point energy, in one periodic supercell of the ideal crystal. The learned potential PET-MAD proposed starts, and r²SCAN relaxed them. PBEsol and RPBE are single points on those structures, scaled to each one's own volume, and might themselves prefer others. All three share r²SCAN's corrections for a denser k-mesh and for elastic images. Relaxations were at a fixed lattice, at 420 eV on a 2×2×2 Γ-centred mesh. The pairs' began shaken, and any symmetry that they nearly ended with was then made exact. The guests' values are from final single points at 500 eV, on a 3×3×3 Γ-centred mesh, with Gaussian smearing of 0.2 eV extrapolated to none. The denser mesh is 5×5×5 Γ-centred, with r²SCAN's density held, so VASP warns of its stress and forces, which aren't used. The potential relaxed 16 placings of the pair, and r²SCAN 3 of those: the nearest few, and the potential's lowest. So a lower form, or a bound one further apart, can have been missed. No run with a guest had spin.", "definitions": "A binding energy is the total energy of the two lone guests' cells, less that of the pair's cell and the perfect one, so it's positive where they attract. It's corrected for each cell's elastic energy with its periodic images, by point dipoles in an anisotropic continuum, from r²SCAN's stresses and stiffness in all three methods. Each guest is on the site that r²SCAN found lowest for it alone, of those listed as tried, and may shift in a pair. Only the lowest place of each sort is given, and another, such as a second kind of void, can lie within 0.03 eV. The host lacks only the atoms that the guests replace. No further vacancy, antisite or third guest takes part, and nothing precipitates, though any of those may lie far lower. Spins are collinear, with no spin–orbit coupling. A relaxation volume is that by which the free crystal would swell, and a moment is that in the atom's own sphere. A guest's neighbours are the host's atoms up to 0.35 Å beyond its nearest. A lone guest's offset of under 0.1 Å from its site may only be left from a shaken start.", "lab_check": "Pairs of two substitutional guests narrowly missed one of our marks against measurements. For five first-neighbour pairs of In in Cu and Ag, measured by perturbed angular correlation (tabulated by Baumvol et al., Phys. Rev. B 22, 5115), r²SCAN's mean error is 0.032 eV, or 29% of their mean binding, where the mark was 30%. But its mean error in their differences is 78% of the mean difference, where the mark was 70%. The sign is right in those five, and in five of six others of In in Ag (measured by Sternik and Królas). The sixth, In–Mn, attracts in the lab, while r²SCAN finds next to no binding. No other host, and no non-metal guest, was checked.", "known_errors": "The cell's size is probably the largest error. Going from 108 to 256 atoms moved r²SCAN's binding energy of the closest pair by 0.004 eV (2%) for Al–Al in Cu and 0.005 (10%) for Cu–Cu in Al, but by 0.08 (48%) for Ti–O in Al, whose greatest fell by 0.06 (60%). So one of under about 0.1 eV may be the cell's, even where the methods agree. Relaxing at the coarser settings can leave 0.02 eV, which is 20% of a weak binding of 0.1 eV. In five cases, denser meshes moved r²SCAN's by up to 0.024 eV (at most 14% of a case's largest), and the other two methods', with the shared correction, by up to 0.04 (at most 42%). In two, a higher cutoff with harder datasets moved them by up to 0.008 eV (5%). Those tests moved a lone guest's relaxation volume by up to 1.3 Å³ (20%). A harder search with the same potential, from another seed, found no lower pair in 6 of 6 cases. All these tests were in Al or Cu, but for one of the self-consistent mesh in Mo. Halving the smearing moves a binding energy by 0.005 eV on average (5% of a weak one), and by up to 0.025. No second code has repeated these values.", "host's_volume_per_atom_Å³": {"r²SCAN": 15.7, "PBEsol": 15.36, "RPBE": 16.04}, "lone_guests_in_r²SCAN": {"Cu": {"site": "in place of Mo", "neighbours_Å": "8 Mo at 2.75", "off_its_site_Å": 0.0, "Bader_charge": -0.39, "relaxation_volume_Å³": -3.0, "principal_elastic_dipoles_eV": [-5.0, -5.0, -5.0]}}, "pairs": [{"distance_Å": 2.66, "binding_energy_eV": {"r²SCAN": 0.235, "PBEsol": 0.213, "RPBE": 0.191}, "of_which_the_corrections_eV": {"for_images": 0.006, "to_the_densest_mesh": -0.045}, "r²SCAN": {"their_sites'_distance_Å": 2.73, "shared_neighbours": 0, "change_in_relaxation_volume_Å³": -0.1, "host's_largest_move_Å": 0.05, "first Cu": {"neighbours_Å": "3 Mo at 2.72, 3 Mo at 2.75, 1 Mo at 2.77", "off_its_site_Å": 0.04, "Bader_charge": -0.37}, "second Cu": {"neighbours_Å": "3 Mo at 2.72, 3 Mo at 2.75, 1 Mo at 2.77", "off_its_site_Å": 0.04, "Bader_charge": -0.37}}}, {"distance_Å": 3.24, "binding_energy_eV": {"r²SCAN": -0.043, "PBEsol": 0.0, "RPBE": -0.031}, "of_which_the_corrections_eV": {"for_images": 0.006, "to_the_densest_mesh": -0.011}, "r²SCAN": {"their_sites'_distance_Å": 3.15, "shared_neighbours": 4, "change_in_relaxation_volume_Å³": -0.1, "host's_largest_move_Å": 0.06, "first Cu": {"neighbours_Å": "4 Mo at 2.73, 4 Mo at 2.75, 1 Mo at 3.07", "off_its_site_Å": 0.04, "Bader_charge": -0.42}, "second Cu": {"neighbours_Å": "4 Mo at 2.73, 4 Mo at 2.75, 1 Mo at 3.07", "off_its_site_Å": 0.04, "Bader_charge": -0.42}}}, {"distance_Å": 4.44, "binding_energy_eV": {"r²SCAN": 0.007, "PBEsol": 0.014, "RPBE": 0.004}, "of_which_the_corrections_eV": {"for_images": 0.005, "to_the_densest_mesh": -0.006}, "r²SCAN": {"their_sites'_distance_Å": 4.46, "shared_neighbours": 2, "change_in_relaxation_volume_Å³": 0.1, "host's_largest_move_Å": 0.07, "first Cu": {"neighbours_Å": "2 Mo at 2.74, 4 Mo at 2.75, 2 Mo at 2.76", "off_its_site_Å": 0.01, "Bader_charge": -0.38}, "second Cu": {"neighbours_Å": "2 Mo at 2.74, 4 Mo at 2.75, 2 Mo at 2.76", "off_its_site_Å": 0.01, "Bader_charge": -0.38}}}], "greatest_binding_energy_of_these_eV": {"r²SCAN": 0.235, "PBEsol": 0.213, "RPBE": 0.191}, "the_methods'_agreement": {"the_closest_form": "attracts in r²SCAN, PBEsol and RPBE", "each_method's_lowest_form": "attracts in r²SCAN, PBEsol and RPBE", "methods_that_prefer_another_form_than_r²SCAN's_by_over_0.02_eV": "none"}, "pairing_constant": {"about": "The number of pairs over the product of the lone guests' numbers, all three counted per host atom, in a dilute solution at equilibrium. It's summed over the listed forms that bind, each by its number of orientations, and has no vibrational or magnetic entropy, so it's good only to an order of magnitude at best. It's less sure where a lone guest rattles on its site, as F does in Cu, whose 24 orientations could as well count as one. The guests may not move fast enough to reach it.", "log10_at_100_°C": {"r²SCAN": 3.8, "PBEsol": 3.5, "RPBE": 3.2}, "log10_at_400_°C": {"r²SCAN": 2.4, "PBEsol": 2.2, "RPBE": 2.1}}, "atoms_near_r²SCAN's_lowest_pair_Å": "Cu 0.00 0.00 0.00; Cu -1.54 1.54 -1.54; Mo 0.03 3.10 0.03; Mo -3.10 -0.03 0.03; Mo -1.57 1.57 1.57; Mo 0.03 -0.03 -3.10; Mo 1.57 1.57 -1.57; Mo -1.57 -1.57 -1.57; Mo -3.13 3.13 0.04; Mo 1.60 1.57 1.60; Mo -1.57 -1.60 1.60; Mo -3.13 -0.04 -3.13; Mo 1.60 -1.60 -1.57; Mo 0.04 3.13 -3.13; Mo -3.13 3.13 -3.13; Mo 1.60 -1.60 1.60; Mo 3.12 -0.02 0.02; Mo 0.02 -3.12 0.02; Mo 0.02 -0.02 3.12; Mo -1.55 1.55 -4.66; Mo -1.55 4.66 -1.55; Mo -4.66 1.55 -1.55", "run_times": ["a reference's energy against its size, by r²SCAN in VASP (1 atoms): 62 s on 32 vCPUs (AMD EPYC).", "a reference's energy against its size, by PBEsol in VASP (1 atoms): 46 s on 32 vCPUs (AMD EPYC).", "a reference's energy against its size, by RPBE in VASP (1 atoms): 48 s on 32 vCPUs (AMD EPYC).", "a relaxation by r²SCAN at the quick settings, in VASP, 5 runs (108 atoms): 2,053 to 39,574 s each on 32 vCPUs (AMD EPYC).", "the strained host, for its stiffness, by r²SCAN in VASP, 6 runs (1 atoms): 311 to 1,766 s each on 32 vCPUs (AMD EPYC).", "tests of the perfect cell for a distortion and a moment, by r²SCAN in VASP (108 atoms): 12,443 s on 32 vCPUs (AMD EPYC).", "a single point by r²SCAN at the final settings, and on a denser mesh with its density held, in VASP, 5 runs (108 atoms): 4,574 to 17,907 s each on 32 vCPUs (AMD EPYC).", "a search with the learned potential PET-MAD, 2 runs: 21 to 94 s each on 8 vCPUs (Intel Xeon).", "a single point by PBEsol at the final settings, in VASP, 5 runs (108 atoms): 833 to 2,771 s each on 32 vCPUs (AMD EPYC, Intel Xeon).", "a single point by RPBE at the final settings, in VASP, 5 runs (108 atoms): 1,739 to 3,246 s each on 32 vCPUs (AMD EPYC)."]}